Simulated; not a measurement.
{"property": "migration barrier of a dopant or an impurity", "host": "Co", "host_structure": "hcp", "guest": "C", "defect": "interstitial C", "definition": "The highest point of the lowest path that was found on which the guest can travel without end in at least one direction, counted from the defect's lowest form (a form is a relaxed local minimum). As for diffusion in equilibrium, the path needn't pass through that form, though a guest that starts there has to get out of it first. The guest may take a host atom's site while that atom stays beside it (within 3.3 Å for the lowest form, unless the path has a lower one, and about 4.7 Å on the way). It leaves out the energy to form the defect, and any trapping at others.", "method": "Plane-wave PAW DFT in our DFT code, on the host's r²SCAN lattice, with the supercell fixed and all atoms free. Forms were relaxed from many starts and joined by climbing-image elastic bands, in r²SCAN at 420 eV, in 96 sites with 2×2×2 k-points. In all it took 8 relaxations and 10 bands in r²SCAN. r²SCAN's barrier is from single points on the deciding structures, at 520 eV with 5×5×4 k-points. The moments were free, from one start in which none was reversed. There is no zero-point, thermal, spin–orbit or added dispersion term.", "known_errors": "r²SCAN missed 13 measured barriers of H, C, N and O in elemental metals by 0.18 eV on average (at worst 0.60 too high). No compound was checked. The search can miss a lower form or path. A second one, with other random starts and twice the effort, moved 3 of 97 barriers by over 0.1 eV. VASP, on the same structures, came within 0.02 eV of 18 r²SCAN barriers of closed-shell defects in hosts with a gap, on average, and 0.11 at worst.", "doubts": ["In r²SCAN this host's supercell distorts by itself, as its close-packed layers shift by about 0.02 Å into pairs, which gains about 0.3 eV. That is probably the functional's error. The resting form and the saddle needn't keep the same amount of it, so the barrier and any activation energy may be off by a part of that gain."], "migration_barrier_eV": {"r2SCAN": 1.34}, "r2SCAN_barrier_is_for_travel": "within the (0 0 1) plane", "directions": {"about": "These are r²SCAN's as relaxed, and those by extent count from form A. Directions and planes are in the conventional cell, and stand for their equivalents, which together may span more dimensions than one path does. All but the lowest had a lighter search, and so are upper bounds.", "r2SCAN_barriers_by_extent_of_travel_eV": {"within the (0 0 1) plane": 1.21, "in all three dimensions": 1.7}}, "path": {"about": "Structures and energies here are r²SCAN's as relaxed, before the final single points, and energies count from form A. A letter stands for all of a form's copies by symmetry, and a hop may be taken either way. Up to five of the lowest forms are listed, with those on the path. Other atoms than those named may lie well off their sites.", "forms": {"A": {"r2SCAN_energy_eV": 0.0, "is": "C between the sites. Nearest to the guest are 6 Co at 1.84 to 1.85 Å."}, "B": {"r2SCAN_energy_eV": 1.62, "is": "C between the sites. Nearest to the guest are 5 Co at 1.74 to 1.91 Å."}}, "hops": [{"hop": 1, "between": ["A", "A"], "largest_moves": "C by 2.5 Å", "r2SCAN_energies_along_it_eV": [0.0, 0.34, 1.04, 1.21, 1.12, 0.77, 0.24, 0.0], "is_the_highest": true}], "a_sequence_of_hops_that_repeats": [1], "at_the_highest_saddle": "Nearest to the guest are 2 Co at 1.72 Å and 4 Co at 2.02 Å."}, "r2SCAN_as_relaxed_by_sites_in_the_supercell_eV": {"96": 1.21}, "structures": {"about": "The cells are the host's r²SCAN ones. The atoms are those within 4.5 Å of the guest, in Å from it, as r²SCAN relaxed them. The saddle needn't lie beside the lowest form.", "space_group": "P6_3/mmc (194)", "conventional_cell_ang": [[2.472, 0.0, 0.0], [-1.236, 2.141, 0.0], [0.0, 0.0, 4.018]], "supercell_ang": [[9.887, 0.0, 0.0], [-4.944, 8.563, 0.0], [0.0, 0.0, 12.053]], "lowest_form": ["C 0.00 0.00 0.00", "Co 1.30 -0.75 -1.07", "Co -1.30 0.75 1.07", "Co 1.31 0.74 1.07", "Co 0.01 -1.50 1.07", "Co -1.31 -0.74 -1.07", "Co -0.01 1.50 -1.07", "Co 2.50 1.44 -1.03", "Co 0.00 2.88 1.03", "Co -2.50 -1.44 1.03", "Co 0.00 -2.89 -1.03", "Co -2.51 1.45 -1.03", "Co 2.51 -1.45 1.03", "Co -1.24 0.72 -3.01", "Co 1.24 -0.72 3.01", "Co 1.25 0.72 -3.01", "Co 0.01 -1.44 -3.01", "Co -0.01 1.44 3.01", "Co -1.25 -0.72 3.01", "Co 3.71 -0.71 -1.03", "Co -2.47 2.86 1.03", "Co 2.47 -2.86 -1.03", "Co -3.71 0.71 1.03", "Co 1.23 3.58 -1.03", "Co 2.48 2.86 1.03", "Co -1.23 -3.58 1.03", "Co -2.48 -2.86 -1.03", "Co -1.24 3.58 -1.03", "Co 3.72 0.71 1.03", "Co 1.24 -3.58 1.03", "Co -3.72 -0.71 -1.03", "Co 0.01 2.87 -3.02", "Co 2.48 1.44 3.02", "Co -0.01 -2.87 3.02", "Co -2.48 -1.44 -3.02", "Co 2.49 -1.44 -3.02", "Co -2.49 1.44 3.02"], "highest_saddle": ["C 0.00 0.00 0.00", "Co 0.93 -0.54 1.34", "Co -0.93 0.54 -1.34", "Co 0.53 -1.69 -0.97", "Co -1.73 -0.39 0.97", "Co 1.73 0.39 -0.97", "Co -0.53 1.69 0.97", "Co -0.55 -2.55 1.05", "Co -1.94 -1.75 -1.05", "Co 1.94 1.75 1.05", "Co 0.55 2.55 -1.05", "Co -0.58 0.34 3.07", "Co 0.58 -0.34 -3.07", "Co 1.95 -2.61 1.01", "Co -3.24 0.39 -1.01", "Co 3.24 -0.39 1.01", "Co -1.95 2.61 -1.01", "Co 3.03 -1.75 -1.00", "Co -3.03 1.75 1.00", "Co 0.62 -1.88 3.15", "Co -1.94 -0.41 -3.15", "Co 1.94 0.41 3.15", "Co -0.62 1.88 -3.15", "Co -0.65 -2.49 -3.00", "Co -1.83 -1.80 3.00", "Co 1.83 1.80 -3.00", "Co 0.65 2.49 3.00", "Co -0.66 -3.88 -1.00", "Co -3.03 -2.51 1.00", "Co 3.03 2.51 -1.00", "Co 0.66 3.88 1.00", "Co 1.81 -2.47 -2.98", "Co -3.05 0.33 2.98", "Co 3.04 -0.33 -2.98", "Co -1.81 2.47 2.98", "Co 1.78 -3.86 -1.01", "Co -4.24 -0.39 1.01", "Co 4.24 0.39 -1.01", "Co -1.78 3.87 1.01"]}, "warnings_in_any_run_including_those_set_aside": {"cutoff_below_recommended": "The cutoff of 420 eV is below the recommended 500 eV."}, "run_times": ["a stretch of the search, which is many r²SCAN relaxations and elastic bands, in our DFT code, 2 runs (97 atoms): 2,711 to 6,285 s each on 32 vCPUs (AMD EPYC).", "r²SCAN single point, at the higher cutoff and on the finer mesh, in our DFT code, 2 runs (97 atoms): 465 to 586 s each on 16 vCPUs (AMD EPYC).", "r²SCAN single point, at the higher cutoff and on the finer mesh, in our DFT code, 2 runs (97 atoms): 539 to 557 s each on 32 vCPUs (AMD EPYC)."]}